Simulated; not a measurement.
{"formula": "Sc3RuAl3Sn2", "space_group": "P-62m", "property": "optical response and colour of a metal", "method": {"name": "r²SCAN", "program": "dft", "known_error": "In our tests on 21 metals, its reflectance near 633 nm missed the measured one by 4 percentage points in the median, but by 19 to 28 in copper, TiN and AuAl₂, and in an earlier test by 38 in VN."}, "notes": ["The spectrum is that of independent particles, without local fields or spin–orbit coupling. The free electrons' damping isn't calculated, but taken as 0.1 eV. The transitions between bands are smeared by 0.1 eV, and their lifetimes, which would smooth peaks and dips, are left out.", "A reflectance is a flat surface's at normal incidence, and the colour is that of its mirror reflection in daylight. They and ε are means over polarisations. The film is free-standing and has that mean ε, and the sunlight is AM1.5G. The sphere is far smaller than the wavelength, and a value for a range is a mean over photon energy. The dip is the lowest clear local minimum from 390 to 750 nm, and its place is only rough.", "The lowest plasmon is taken as the first energy at which ε₁ rises through zero with an ε₂ under 2, or under 5 if that zero is sharp. The strongest peak of energy loss can lie far higher. Over 8 eV ε₁ often grazes zero, so the plasmon can be many eV wide, and another zero could have counted. Its energy hasn't been tested against measurement."], "structure": {"cell": {"a": 6.974, "c": 4.185}, "sites": [["Sc", "3f", 0.3942, 0, 0], ["Ru", "1a", 0, 0, 0], ["Al", "3g", 0.7773, 0, 0.5], ["Sn", "2d", "1/3", "2/3", 0.5]], "relaxed_in": "r²SCAN", "starting_structure": "a calculated one from the Alexandria database"}, "values": {"unscreened_plasma_energy_of_free_electrons_eV": 1.84, "polarisation_of_plasmon_and_onset": "none, as they are those of the mean ε", "lowest_plasmon_eV": 15.13, "interband_onset_eV": null, "reflectance_percent": {"450 nm": 53, "550 nm": 45, "633 nm": 45, "650 nm": 47}, "permittivity_at_633_nm": {"ε1": 7.0, "ε2": 16}, "dip_in_reflectance": {"wavelength_nm": 600, "reflectance_percent": 43}, "interband_ε2": {"0.5 eV": 28, "0.75 eV": 27, "1 eV": 28, "1.25 eV": 21, "1.5 eV": 22, "2 eV": 15, "3 eV": 20, "5 eV": 9.6}, "colour_CIELAB": {"L*": 73, "a*": 0, "b*": -7, "C*": 7}, "sunlight_absorbed_by_an_opaque_piece_percent": 50, "daylight_through_a_10_nm_film_percent": 25, "width_of_hyperbolic_range_eV": 0.0, "absorption_of_a_small_sphere_in_water_um2_per_um3": {"400 to 700 nm": 9.8, "700 to 1350 nm": 4.3}, "mean_interband_ε2_from_800_to_2500_nm": 25}, "ground_state": {"method": "r²SCAN", "program": "dft", "energy_above_hull_meV_per_atom": 33, "magnetic_order": "none"}, "notes_on_the_results": {"notes": ["The free electrons' plasma energy is 1.84 eV (1.8 across c and 1.9 along c). The mean ε₁ first rises through zero at 0.30 eV, but with an ε₂ of 36 that is too damped to count as a plasmon. The lowest zero that is sharp, or has little loss, is the plasmon at 15.13 eV.", "Up to 8 eV, the mean ε₂ of the transitions between bands has a local peak of 24 at 2.6 eV. It is already over 1 at 0.3 eV, the lowest energy that is looked at, so no onset is given. A clear window, in which it stays under 1 just above the plasmon, is looked for only where the plasmon lies under 5 eV.", "At 633 nm, depending on the polarisation, it reflects 45% across c and 47% along c, a contrast of 2 points.", "Between 0.5 and 5 eV, a small sphere of it in water absorbs with its most prominent peak at 2.00 eV, where its cross-section for each volume is 9.2 μm² per μm³ and ε is 4.8 + 14i for the polarisation that absorbs most. By 5 eV that cross-section has risen further, to 55. The sphere's plasmon needs ε₁ near −3.5 and a small ε₂.", "From 3.69 eV to 3.75 eV, ε₁ is negative for one polarisation and positive for another. But to count as hyperbolic it has to be larger in size than ε₂ in both, and no such range is 0.05 eV wide. Within that stretch it comes nearest at 3.72 eV, where ε is 0.13 + 15i across c and −2.8 + 16i along c."]}, "run_times": {"this_property": ["r²SCAN single point with independent-particle optics (9 atoms, 539 k-points, 117 bands, k·p interpolation between the k-points): 72 s on 4 vCPUs (AMD EPYC)."]}}